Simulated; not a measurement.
{"formula": "Ag2MgGeS4", "space_group": "I-4", "property": "surface energy and band edges", "of": {"face": "(1 1 0)", "terminations": ["AgGeS2, with S at 1.82 Å beneath it as cut", "S, with AgMg at 0.21 Å beneath it as cut"]}, "method": {"name": "r²SCAN on a slab", "program": "dft"}, "notes": ["The cut breaks 4.5 Ag–S (2.54 to 2.59 Å), 2.3 Ge–S (2.23 Å) and 2.3 Mg–S (2.44 Å) bonds per nm², for the two new faces together.", "The slab's two sides differ, so its energy and stress are their means, and any pair of numbers is in the order of the terminations.", "The slab is bare and stoichiometric. A learned potential (PET-OMat) chose its cut.", "The remaining notes are on the crystal's structure and ground state.", "r²SCAN puts Cu's and Ag's filled d levels too high, so such a compound's gap is typically 0.6 to 1.1 eV too narrow, and can close."], "caution": "Some of these results are doubtful; see the notes after them.", "values": {"mean_surface_energy_J_per_m2": null, "ionisation_energy_eV": null, "electron_affinity_eV": null}, "structure": {"cell": {"a": 5.754, "c": 10.812}, "sites": [["Ag", "2a", 0, 0, 0], ["Ag", "2c", 0, 0.5, 0.25], ["Mg", "2b", 0, 0, 0.5], ["Ge", "2d", 0, 0.5, 0.75], ["S", "8g", 0.217, 0.2689, 0.6314]], "relaxed_in": "r²SCAN", "starting_structure": "a calculated one, made by putting other elements into a structure from the Materials Project or the Crystallography Open Database and relaxing it with the learned potential PET-OMat", "slab": {"atoms": 40, "thickness_A": 20.3, "surface_cell": {"a": 6.77, "b": 6.77, "gamma": 106.1}}}, "ground_state": {"method": "r²SCAN", "program": "dft", "energy_above_hull_meV_per_atom": 3, "magnetic_order": "none"}, "notes_on_the_results": {"notes": ["As cut, the slab has an electric field inside, from a polar cut or from charge that passes between its sides, and it wasn't relaxed. Another termination of this face needn't have one. Such a field tilts a slab's levels, and makes its energy depend on its thickness. So its figures are unreliable, and none is given as a value."], "on_the_method": {"known_error": "None applies, since it gives no value."}}, "run_times": {"this_property": ["The learned potential PET-OMat, first guess at the structure, which DFT may not use (8 atoms): 8 s on 4 vCPUs (AMD EPYC).", "The learned potential PET-OMat, screening and relaxations of candidate slabs, 4 runs (at most 128 atoms): from 76 s (1 face) to 6.3 min (14 faces) on 16 vCPUs (AMD EPYC), summing to 10 min.", "r²SCAN single point, 23 runs: from 18 s (8 atoms, 1,024 k-points) to 4.7 min (96 atoms, 28 k-points, cell with vacuum) on 16 vCPUs, summing to 29 min.", "r²SCAN single point, 8 runs: from 10 s (8 atoms, 54 k-points) to 29 s (32 atoms, 4 k-points, cell with vacuum) on 4 vCPUs (AMD EPYC), summing to 2.4 min.", "r²SCAN relaxation in a fixed cell, 6 runs (cell with vacuum): from 30 s (32 atoms, 6 k-points, 6 steps) to 1.9 min (80 atoms, 4 k-points, 12 steps) on 16 vCPUs (AMD EPYC), summing to 5.9 min.", "r²SCAN single point with band energies, 3 runs (cell with vacuum): from 54 s (48 atoms, 9 k-points, bands at 20 k-points) to 1.8 min (80 atoms, 6 k-points, bands at 14 k-points) on 16 vCPUs (AMD EPYC), summing to 4.3 min.", "r²SCAN single point with band energies (8 atoms, 4×4×4 k-mesh, bands at 1 k-point): 7 s on 4 vCPUs (AMD EPYC).", "HSE06 single point with band energies (8 atoms, 4×4×4 k-mesh, bands at 1 k-point): 25 s on 16 vCPUs (AMD EPYC).", "HSE06 single point, 2 runs (4 k-points, cell with vacuum): 9.5 min (32 atoms) and 26 min (48 atoms) on 16 vCPUs (AMD EPYC).", "Together these used 23 vCPU-hours.", "These runs were for 7 cuts of its faces together."]}}